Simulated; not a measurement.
{"formula": "MnCrWO6", "space_group": "P-1", "property": "effective masses", "method": {"name": "r²SCAN+U without spin–orbit coupling or phonons, as the bare bands' conductivity masses, averaged over each edge's carriers at 300 K", "program": "The DFT code and BoltzTraP2 26.3.1"}, "notes": ["A carrier's mass is the harmonic mean over directions.", "The distance to the next band is the least at one k-point, among the states within 0.1 eV of the edge.", "The moments are held in their order, which a real crystal may have lost at 300 K. Another order, even of nearly the same energy, can halve or double a heavy mass.", "These masses can depend strongly on the U, and with the same U two codes differed by a quarter in one of our tests. Real carriers in such a crystal may hop as small polarons, which are left out.", "The remaining notes are on the crystal's structure and ground state.", "In our tests on oxides, the gap in r²SCAN with a U missed measured ones by 0.5 eV on average, and was about as often too wide as too narrow.", "r²SCAN+U can choose the wrong magnetic order, or give one to a crystal that really has none.", "With a U, an order of the d orbitals can distort a crystal far more than it really does."], "caution": "Some of these results are doubtful; see the notes after them.", "structure": {"cell": {"a": 4.931, "b": 4.933, "c": 8.873, "alpha": 92.01, "beta": 92.41, "gamma": 118.11}, "sites": [["Mn", "1a", 0, 0, 0], ["Mn", "1b", 0, 0, 0.5], ["Cr", "2i", 0.3328, 0.666, 0.2502], ["W", "2i", 0.3358, 0.6631, 0.7497], ["O", "2i", 0.0028, 0.6643, 0.3712], ["O", "2i", 0.015, 0.6781, 0.868], ["O", "2i", 0.321, 0.9863, 0.6311], ["O", "2i", 0.3352, 0.9969, 0.1293], ["O", "2i", 0.3572, 0.3689, 0.8677], ["O", "2i", 0.3689, 0.3552, 0.368]], "relaxed_in": "r²SCAN+U (U = 1.7 eV on Mn, 1 eV on Cr and 3 eV on W)", "starting_structure": "a calculated one from the Alexandria database"}, "values": {"electron_mass_mₑ": 4.1, "electron_masses_by_direction_mₑ": {"at 22° from [101]": 2.2, "at 23° from [1−1−1]": 4.6, "at 25° from [11−1]": 20}, "electron_density_of_states_mass_mₑ": 6.9, "effective_density_of_conduction_states_at_300_K_per_cm3": 4.6e+20, "distance_to_the_next_conduction_band_of_its_spin_eV": 0.03, "hole_mass_mₑ": 8.2, "hole_masses_by_direction_mₑ": {"at 10° from [1−10]": 5.8, "at 3° from the normal to the ab plane": 9.2, "at 10° from [110]": 11}, "hole_density_of_states_mass_mₑ": 9.0, "effective_density_of_valence_states_at_300_K_per_cm3": 6.8e+20, "distance_to_the_next_valence_band_of_its_spin_eV": 0.02}, "ground_state": {"method": "r²SCAN+U", "program": "dft", "energy_above_hull_meV_per_atom": 76, "magnetic_order": "antiferromagnetic"}, "notes_on_the_results": {"notes": ["The gap of these bands, 1.01 eV, is well under HSE06's, 2.21, but HSE06 can overstate the gaps of such compounds, so either may be the nearer.", "The magnetic cell is twice as large as the crystal's primitive cell. That folds the bands, so the next band can be the same one, brought from another wavevector.", "The remaining notes are on the crystal's structure and ground state.", "The crystal's structure is within 0.1 Å of space group C2/c.", "The crystal's relaxation began in space group P-31c with 18 atoms in the primitive cell, and didn't keep that symmetry.", "Against the structure on which the magnetic orders were first compared, the lowest one's relaxation strains the crystal by up to 4.4% and shifts atoms by up to 0.11 Å."], "on_the_method": {"known_error": "We have no test on magnets or on bands as narrow as its electrons' and holes', whose masses depend strongly on the functional and the U, and whose real carriers often hop as small polarons."}}, "run_times": {"this_property": ["r²SCAN+U single point with band energies, 6 runs (36 atoms, 108 k-points, spin-polarised): from 34 s (bands at 2 k-points) to 3.2 min (bands at 320 k-points) on 16 vCPUs (AMD EPYC), summing to 13 min.", "BoltzTraP2, band interpolation and Boltzmann transport (36 atoms, 16 bands, 583 irreducible k-points): 9 s on 4 vCPUs (AMD EPYC).", "Together these used 3.4 vCPU-hours."]}}